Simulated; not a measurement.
{"formula": "BaMg3Ge2", "space_group": "C2/m", "property": "surface energy and work function", "of": {"face": "(0 0 1)", "terminations": ["half a plane of Mg, with Mg at 0.50 Å and Ge at 1.28 Å beneath it as cut", "half a plane of Mg, with Ba at 0.56 Å beneath it as cut"]}, "method": {"name": "r²SCAN on a slab", "program": "dft", "known_error": "In our r²SCAN tests, work functions were 0.2 eV too low on average and up to 0.7 (37 faces of 16 crystals), and five elements' mean surface energies within 21% of measurement; compounds' are untested."}, "notes": ["The surface stress is rough: in our test on one face of a metal, it went from 0.8 to 1.9 N/m with the mesh and the thickness.", "The cut leaves half of one plane on each side, and a face that ends in a whole plane can have very different values.", "The cut breaks 14.7 Ba–Mg (3.55 to 3.90 Å), 12.2 Mg–Ge (2.72 to 3.04 Å), 11.0 Mg–Mg (3.01 to 3.22 Å) and 4.9 Ba–Ge (3.46 Å) bonds per nm², for the two new faces together.", "The slab's two sides differ, so its energy and stress are their means, and any pair of numbers is in the order of the terminations.", "The slab is bare and stoichiometric. A learned potential (PET-OMat) chose its cut and starting positions, from which r²SCAN relaxed it, with its middle held. A reconstruction may have been missed, and no other thickness was tried."], "values": {"mean_surface_energy_J_per_m2": 0.81, "work_function_eV": [3.63, 2.49], "mean_tensile_surface_stress_averaged_over_directions_N_per_m": 0.9, "outer_atoms_move_out_from_slab_middle_A": [{"Mg": -0.44}, {"Mg": -0.36}]}, "structure": {"cell": {"a": 18.268, "b": 4.472, "c": 11.127, "beta": 103.4}, "sites": [["Ba", "2a", 0, 0, 0], ["Ba", "4i", 0.1543, 0, 0.7056], ["Mg", "2d", 0, 0.5, 0.5], ["Mg", "4i", 0.0449, 0, 0.3463], ["Mg", "4i", 0.2139, 0, 0.3923], ["Mg", "4i", 0.3218, 0, 0.0242], ["Mg", "4i", 0.3738, 0, 0.7848], ["Ge", "4i", 0.197, 0, 0.1336], ["Ge", "4i", 0.3545, 0, 0.5352], ["Ge", "4i", 0.4725, 0, 0.2194]], "relaxed_in": "r²SCAN", "starting_structure": "a calculated one from the Alexandria database", "slab": {"atoms": 36, "thickness_A": 10.8, "surface_cell": {"a": 8.94, "b": 9.4, "gamma": 103.8}}}, "ground_state": {"method": "r²SCAN", "program": "dft", "energy_above_hull_meV_per_atom": 48, "magnetic_order": "none"}, "notes_on_the_results": {"notes": ["Another cut of this face gives 0.83 J/m², as the mean of its two sides."]}, "run_times": {"this_property": ["The learned potential PET-OMat, first guess at the structure, which DFT may not use (18 atoms): 9 s on 4 vCPUs (AMD EPYC).", "The learned potential PET-OMat, screening and relaxations of candidate slabs, 3 runs (at most 112 atoms): from 47 s (1 face) to 7.4 min (14 faces) on 16 vCPUs (AMD EPYC), summing to 9.1 min.", "r²SCAN relaxation in a fixed cell, 5 runs (cell with vacuum): from 65 s (18 atoms, 36 k-points, 4 steps) to 4.0 min (36 atoms, 36 k-points, 5 steps) on 16 vCPUs (Intel Xeon), summing to 11 min.", "r²SCAN single point, 9 runs: from 39 s (18 atoms, 78 k-points, cell with vacuum) to 2.4 min (36 atoms, 252 k-points) on 16 vCPUs (Intel Xeon), summing to 16 min.", "Together these used 9.7 vCPU-hours.", "These runs were for 5 cuts of its faces together."]}}